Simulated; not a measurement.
{"formula": "AgCd2AlTe4", "space_group": "I-42m", "property": "point defect", "of": {"defect": "Sr on Ag's site"}, "method": {"name": "r²SCAN+rVV10 supercell at one k-point, searched from several starting structures in PBEsol, corrected for its size, and set against HSE06's band edges", "program": "VASP 6.6.1, with our DFT code for the band edges and the permittivity, and pydefect 0.10.1 for the correction", "known_error": "Twenty donors' levels were 0.15 eV from measured ones on average, but the seven deeper than 0.1 eV were 0.4 off and the worst 1.4; formation energies were 0.5 eV off for Schottky and Frenkel pairs, nearly all in halides, and a like calculation of neutral oxygen vacancies was 0.8 eV off."}, "notes": ["Charges from +1 to −1 were calculated, in a supercell of 48 atoms whose images lie 11.9 Å apart. There, at one mean-value k-point, away from Γ, VASP relaxed nine defect structures with PBEsol, and then, with r²SCAN+rVV10, the best at each charge that the defect held. A relaxation stops, often at its first step in the second functional, once it is predicted to gain under 4 meV more in the first or 8 meV in the second, and that gain is counted. One that runs out of steps may have up to 50 meV left. The size correction (after Kumagai and Oba) uses a static permittivity of 9.9 to 10.2 by axis.", "Only the nearest neighbours are listed, so longer bonds may be left out.", "The remaining notes are on the crystal's structure and ground state.", "r²SCAN+rVV10 puts Cu's and Ag's filled d levels too high, so such a compound's gap is typically 0.6 to 1.1 eV too narrow, and can close.", "With spin–orbit coupling a gap in r²SCAN+rVV10 is usually too narrow, so it needn't be nearer the real one than the gap without."], "values": {"host_band_gap_eV": 1.82, "stable_charges": [1, 0], "transition_levels": [{"charges": "+1/0", "above_valence_band_eV": 1.81, "below_conduction_band_eV": 0.02, "kind": "shallow donor"}], "formation_energy_with_fermi_level_at_valence_band_top_eV": {"+1": 0.57, "0": 2.38, "-1": 4.64}, "formation_energy_with_fermi_level_in_mid_gap_eV": 1.48, "growth_for_these_energies": {"favours_the_defect": "most", "chemical_potentials_from_elements_at_0_K_eV": {"Sr": -3.81, "Ag": 0.0}, "in_equilibrium_with": ["elemental Ag", "solid CdTe from the Materials Project", "solid SrAl₂Te₄ (structure by analogy)"]}}, "structure": {"cell": {"a": 6.43, "c": 12.526}, "sites": [["Ag", "2a", 0, 0, 0], ["Cd", "4d", 0, 0.5, 0.25], ["Al", "2b", 0, 0, 0.5], ["Te", "8i", 0.2391, 0.2391, 0.3825]], "relaxed_in": "r²SCAN+rVV10", "starting_structure": "a calculated one, made by putting other elements into a structure from the Materials Project or the Crystallography Open Database and relaxing it with the learned potential PET-OMat"}, "ground_state": {"method": "r²SCAN+rVV10", "program": "our DFT code", "energy_above_hull_meV_per_atom": 1, "magnetic_order": "none"}, "notes_on_the_results": {"notes": ["Aligned by the mean electrostatic potential, HSE06's valence-band top lies 0.27 eV below r²SCAN+rVV10's, and its conduction-band bottom 0.15 eV above r²SCAN+rVV10's, whose gap is 1.40 eV with the supercell's settings. These values leave out spin–orbit coupling, which narrows the ground state's gap by 0.20 eV. Unless it is said below, a deep level stays put while those edges move, so its depth changes by that edge's shift.", "The level (+1/0) is shallow: no deeper state of its electron was found by a search that began in PBEsol, and a hydrogen-like model with a calculated band mass of 0.13 free-electron masses binds it by roughly 0.018 eV. No negative state was found to be stable in the gap (though the crossing (+1/−1) lies only 0.21 eV inside the conduction band).", "At a charge of +1, it has 4 Te at 3.12 Å, where Ag had 4 Te at 2.79 Å.", "At a charge of −1 it or the atoms near it can rearrange, but the best such structure that was found misses being stable by 0.43 eV where it comes nearest: it has 6 Te at 3.09 to 3.43 Å and 2 Cd at 3.37 to 3.42 Å, where Ag had 4 Te at 2.79 Å (of which 1 Te is now 4.83 Å away), and lies 2.4 Å off the site, and one Al atom has moved 2.1 Å off its site.", "At a charge of −1 the extra electrons spread widely from each of the search's usual starting structures that settled in PBEsol, whose conduction band lies too low. So four distorted starting structures were relaxed again at a k-point where that band lies 0.44 eV higher. The lowest structure that kept those electrons localised was relaxed in r²SCAN+rVV10 at the usual k-point, and kept them there too."]}, "run_times": {"this_property": ["Our DFT code, r²SCAN single point, 2 runs (8 atoms): 5 s (32 k-points) and 8 s (147 k-points) on 4 vCPUs.", "Our DFT code, r²SCAN single point with band energies, 3 runs (8 atoms): from 6 s (32 k-points, bands at 3 k-points) to 9 s (75 k-points, bands at 4 k-points) on 4 vCPUs, summing to 24 s.", "Our DFT code, HSE06 single point with band energies (8 atoms, 75 k-points, bands at 1 k-point): 62 s on 16 vCPUs (AMD EPYC).", "Our DFT code, r²SCAN DFPT Γ-point phonons, permittivity and Born charges with their ground state (8 atoms, 5×5×5 k-mesh, further k-points of its own for the field's response): 63 s on 16 vCPUs (AMD EPYC).", "pydefect, finite-size charge corrections, 9 runs: 2 to 3 s each on 4 vCPUs, summing to 20 s.", "Its runs, timed or not, include those on the perfect crystal, and any on an element, but not those behind its hull of competing phases."]}}